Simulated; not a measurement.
{"formula": "Rb2BaMgBi2", "space_group": "Pmc2_1", "property": "Bader charges", "method": {"name": "r²SCAN+rVV10, with Bader's analysis of the density", "program": "our DFT code", "known_error": "In our tests on over 100 crystals, our DFT code's and VASP's mean charges of an element differed by 0.01 e in the median, and by about 0.3 e at most, in perchlorates, where our DFT code's match a calculation with all the electrons."}, "notes": ["Sites are numbered by element in the order of the structure's list, and are given only where an element's atoms differ by 0.05 e or more.", "A Bader charge is not an oxidation state: in a salt it's usually smaller, and in an alloy it also counts how the atoms share the space.", "Our own script averages the atoms' charges, and gives any maximum of the density on a bond between two like atoms of a non-metal or metalloid to those atoms.", "The values leave out spin–orbit coupling.", "The remaining notes are on the crystal's structure and ground state.", "Without spin–orbit coupling, the gap in r²SCAN+rVV10 of a compound of Pb, Bi or Po can be far wider than the real one, as it is in PbTe and Bi₂Te₃.", "With spin–orbit coupling a gap in r²SCAN+rVV10 is usually too narrow, so it needn't be nearer the real one than the gap without."], "structure": {"cell": {"a": 5.244, "b": 10.307, "c": 8.667}, "sites": [["Rb", "2a", 0, 0.1582, 0], ["Rb", "2b", 0.5, 0.0756, 0.3126], ["Ba", "2a", 0, 0.4528, 0.3279], ["Mg", "2b", 0.5, 0.3277, 0.6764], ["Bi", "2a", 0, 0.1928, 0.5926], ["Bi", "2b", 0.5, 0.3938, 0.0384]], "relaxed_in": "r²SCAN+rVV10", "starting_structure": "a calculated one from the Alexandria database"}, "values": {"mean_charges_e": {"Rb": 0.69, "Ba": 1.24, "Mg": 1.38, "Bi": -2.0}, "charges_of_unlike_sites_e": {"Bi1": -2.04, "Bi2": -1.96}, "mean_basin_volumes_Å3": {"Rb": 31.7, "Ba": 31.1, "Mg": 11.1, "Bi": 64.4}}, "ground_state": {"method": "r²SCAN+rVV10", "program": "our DFT code", "energy_above_hull_meV_per_atom": 22, "magnetic_order": "none"}, "run_times": {"this_property": ["Our DFT code, r²SCAN+rVV10 single point with Bader charges (12 atoms, 90 k-points): 64 s on 4 vCPUs (Intel Xeon)."]}}